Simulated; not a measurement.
{"subject": "Segregation of Cu to the coincidence interface of Mo(110) with Ti-terminated TiN(111)", "series": ["Guests at the coincidence interface of Mo(110) with Ti-terminated TiN(111), in which the guest changes", "Cu at the interfaces of Mo (bcc), in which the other material or the faces that meet changes"], "method": "Plane-wave PAW r²SCAN, at a cutoff of 510 eV, with no spin–orbit coupling, zero-point energy or entropy. The periodic cell has 175 sites and one guest for every 0.98 nm² of the interface, 7.7 Å from its images. Its size is fixed, and its second interface, whose atoms are held, is 13.5 Å away across the Mo. The learned potential PET-MAD proposed forms at the interface from 43 starts. r²SCAN relaxed 8 of those forms, mostly the likeliest to be lowest. The perfect crystal, in a cell of 128 sites, was searched likewise. The starts had the guest both on sites and in holes, and an atom that it replaces goes to the perfect crystal. A guest beside a vacancy wasn't tried, and a large one may lie lower there. Nor was it tried on the sites of the TiN or inside that, where it may lie lower. Relaxations ran to 0.015 eV/Å, looser than the program's default, on 4 k-points with a Gaussian smearing of 0.25 eV. Each energy is a single point on 24 k-points, at a smearing of 0.15 eV, with a search for lower electronic states, extrapolated to no smearing. In those the program solves a few k-points and interpolates to the rest, which isn't its default, and the search's trials take a coarser mesh. The other cells' meshes are about as dense. The other methods are such single points on r²SCAN's lowest structures, scaled to their own volume of Mo: PBEsol (480 eV, lengths × 0.9932) and RPBE (480 eV, lengths × 1.008). Neighbours are an element's atoms up to 1.25 times as far as its nearest. A segregation energy is a form's energy less that of the guest's lowest form in the perfect crystal, so a negative one means that the interface binds it. Whether the guest would dissolve or precipitate isn't tested.", "known_errors": "In our tests on 6 cases at interfaces, twice the area moved the lowest segregation energy by 0.04 eV on average (8% of the mean size, and at most 0.11 eV), and the change in the work of separation by 0.07 eV on average (8% of the mean size, and at most 0.18 eV). Harder searches on other potentials found a form over 0.05 eV lower, in the bulk or at the interface, in none of 20 random cases, and on the faces in 4 of 20. None of those tests had a compound wire or SiO2. ", "lab_check": "Too few measurements could be compared to pass or fail our segregation energies at interfaces. Against the only one, a loosely measured enthalpy at Al's interface with Al₂O₃, r²SCAN bound the guest too weakly, by 57% of the measured size.", "clean_interface": {"method": "r²SCAN", "surface_cells_of_wire_and_partner": [14, 13], "angle_between_their_shortest_lattice_vectors_deg": 0.8, "wire_strain_percent": 0, "partner_principal_strains_percent": [0.2, -2.7], "wire_thickness_A": 13.5, "partner_thickness_A": 9.7, "wire_atoms_in_a_full_layer": 14, "wire_atoms_added_at_the_interface": 0, "wires_outer_layers": [{"atoms": 14, "spacing_from_the_partners_first_layer_A": 2.35}], "pairs_across_the_interface": {"Mo-N": {"shortest_A": 3.59}, "Mo-Ti": {"shortest_A": 2.71, "within_3.77_A": {"pairs_per_nm2": 51.9, "mean_A": 3.07}}}, "work_of_separation_J_m2": 5.09, "work_of_parting_one_layer_within_the_wire_J_m2": 6.05, "found_by": "learned potentials' searches over translations and the number of the wire's atoms, with the lowest forms relaxed in r²SCAN. The orientation and termination were chosen, and the interface was kept sharp."}, "in_the_perfect_crystal": [{"form": "in place of Mo", "r²SCAN": {"site_without_the_guest": {"neighbours": "14 Mo at a mean 2.91 Å", "Voronoi_volume_A3": 15.6}, "guest_to_neighbours_A": {"Mo": [2.74, 2.75, 2.75, 2.75, 2.75, 2.75, 2.75, 2.75, 3.1, 3.1, 3.1, 3.1, 3.1, 3.1]}, "guest_Voronoi_volume_A3": 15.7, "largest_move_of_the_host_A": 0.05, "guest_Bader_charge_e": -0.35, "guest_Hirshfeld_moment_muB": 0.0}, "PBEsol": {"guest_Hirshfeld_moment_muB": 0.0}, "RPBE": {"guest_Hirshfeld_moment_muB": 0.0}}], "at_the_interface": [{"form": "in place of Mo, 1.2 Å from the plane", "such_places_per_nm2": 1.02, "r²SCAN": {"site_without_the_guest": {"neighbours": "10 Mo at a mean 2.89 Å, 3 Ti at a mean 2.96 Å and 3 N at a mean 4.14 Å", "Voronoi_volume_A3": 16.1}, "guest_to_neighbours_A": {"Ti": [2.68, 2.97, 3.07], "Mo": [2.68, 2.71, 2.72, 2.72, 2.8, 2.8, 3.04, 3.09, 3.11, 3.2], "N": [3.5]}, "guest_Voronoi_volume_A3": 16.0, "largest_move_of_the_host_A": 0.09, "guest_Bader_charge_e": -0.63, "guest_Hirshfeld_moment_muB": 0.0, "segregation_energy_eV": -0.37}, "PBEsol": {"guest_Hirshfeld_moment_muB": 0.0}, "RPBE": {"guest_Hirshfeld_moment_muB": 0.0}}, {"form": "in place of Mo, 1.2 Å from the plane", "such_places_per_nm2": 1.02, "r²SCAN": {"site_without_the_guest": {"neighbours": "10 Mo at a mean 2.89 Å, 3 Ti at a mean 2.97 Å and 3 N at a mean 4.15 Å", "Voronoi_volume_A3": 16.2}, "guest_to_neighbours_A": {"Ti": [2.68, 2.99, 3.04], "Mo": [2.69, 2.7, 2.71, 2.72, 2.8, 2.81, 3.06, 3.09, 3.1, 3.23], "N": [3.5, 4.33]}, "guest_Voronoi_volume_A3": 16.1, "largest_move_of_the_host_A": 0.08, "guest_Bader_charge_e": -0.63, "guest_Hirshfeld_moment_muB": 0.0, "segregation_energy_eV": -0.37}}, {"form": "in place of Mo, 1.2 Å from the plane", "such_places_per_nm2": 1.02, "r²SCAN": {"site_without_the_guest": {"neighbours": "10 Mo at a mean 2.89 Å and 3 Ti at a mean 2.92 Å", "Voronoi_volume_A3": 16.1}, "guest_to_neighbours_A": {"Ti": [2.68, 2.86, 3.0], "Mo": [2.7, 2.74, 2.75, 2.77, 2.8, 2.81, 2.99, 3.08, 3.14, 3.15]}, "guest_Voronoi_volume_A3": 16.0, "largest_move_of_the_host_A": 0.1, "guest_Bader_charge_e": -0.68, "guest_Hirshfeld_moment_muB": 0.0, "segregation_energy_eV": -0.33}}, {"form": "in place of Mo, 1.2 Å from the plane", "such_places_per_nm2": 1.02, "r²SCAN": {"site_without_the_guest": {"neighbours": "10 Mo at a mean 2.89 Å and 3 Ti at a mean 2.92 Å", "Voronoi_volume_A3": 16.2}, "guest_to_neighbours_A": {"Ti": [2.68, 2.92, 2.93], "Mo": [2.71, 2.74, 2.75, 2.76, 2.8, 2.83, 3.0, 3.12, 3.13, 3.16]}, "guest_Voronoi_volume_A3": 16.1, "largest_move_of_the_host_A": 0.12, "guest_Bader_charge_e": -0.68, "guest_Hirshfeld_moment_muB": 0.0, "segregation_energy_eV": -0.31}}, {"form": "in place of Mo, 1.2 Å from the plane", "such_places_per_nm2": 1.02, "r²SCAN": {"site_without_the_guest": {"neighbours": "10 Mo at a mean 2.89 Å and 3 Ti at a mean 2.92 Å", "Voronoi_volume_A3": 16.0}, "guest_to_neighbours_A": {"Ti": [2.69, 2.81, 3.09], "Mo": [2.7, 2.75, 2.75, 2.79, 2.79, 2.8, 2.99, 3.05, 3.12, 3.16], "N": [3.7, 3.89, 4.02]}, "guest_Voronoi_volume_A3": 16.0, "largest_move_of_the_host_A": 0.1, "guest_Bader_charge_e": -0.67, "guest_Hirshfeld_moment_muB": 0.0, "segregation_energy_eV": -0.3}}, {"form": "in place of Mo, 1.2 Å from the plane", "such_places_per_nm2": 1.02, "r²SCAN": {"site_without_the_guest": {"neighbours": "10 Mo at a mean 2.90 Å and 3 Ti at a mean 2.94 Å", "Voronoi_volume_A3": 16.3}, "guest_to_neighbours_A": {"Ti": [2.69, 2.86, 3.01], "Mo": [2.72, 2.74, 2.74, 2.77, 2.8, 2.84, 3.01, 3.11, 3.15, 3.18], "N": [3.7, 3.89, 3.98]}, "guest_Voronoi_volume_A3": 16.2, "largest_move_of_the_host_A": 0.14, "guest_Bader_charge_e": -0.67, "guest_Hirshfeld_moment_muB": 0.0, "segregation_energy_eV": -0.26}}, {"form": "in place of Mo, 1.2 Å from the plane (the roomiest site)", "such_places_per_nm2": 1.02, "r²SCAN": {"site_without_the_guest": {"neighbours": "10 Mo at a mean 2.91 Å, 3 Ti at a mean 2.97 Å and 3 N at a mean 3.97 Å", "Voronoi_volume_A3": 16.5}, "guest_to_neighbours_A": {"Ti": [2.72, 2.79, 3.17], "Mo": [2.73, 2.74, 2.75, 2.77, 2.78, 2.84, 3.04, 3.09, 3.17, 3.19], "N": [3.63, 4.01, 4.01]}, "guest_Voronoi_volume_A3": 16.3, "largest_move_of_the_host_A": 0.13, "guest_Bader_charge_e": -0.65, "guest_Hirshfeld_moment_muB": 0.0, "segregation_energy_eV": -0.18}}, {"form": "in place of Mo, 3.4 Å from the plane (the tightest site)", "such_places_per_nm2": 1.02, "r²SCAN": {"site_without_the_guest": {"neighbours": "14 Mo at a mean 2.90 Å", "Voronoi_volume_A3": 15.5}, "guest_to_neighbours_A": {"Mo": [2.72, 2.72, 2.72, 2.74, 2.75, 2.75, 2.76, 2.77, 3.05, 3.06, 3.07, 3.08, 3.12, 3.14]}, "guest_Voronoi_volume_A3": 15.5, "largest_move_of_the_host_A": 0.13, "guest_Bader_charge_e": -0.37, "guest_Hirshfeld_moment_muB": 0.0, "segregation_energy_eV": 0.17}}], "lowest_form": {"segregation_energy_eV": {"r²SCAN": -0.37, "PBEsol": -0.35, "RPBE": -0.35}, "agreement": "The methods agree on the sign. In r²SCAN, PBEsol and RPBE the interface binds the guest. They span 0.02 eV, or 5% of the largest."}, "cohesion": {"method": "The cell is parted between its two materials by 13 Å of vacuum, with a dipole correction, and relaxed. The change in the work of separation is the guest's energy on the faces less that in its lowest form at the interface (Rice and Wang's measure), so a positive one strengthens it and a negative one embrittles it. This is ideal brittle parting, with no plasticity, and it matters only as far as the guest gathers there. r²SCAN relaxed 3 of the potential's forms on the faces. The two materials stay joined at the cell's second interface.", "lab_check": "This sort missed its lab check, of the sign of a guest's effect on adhesion. With the guest in the lowest form that counted on either face, r²SCAN (in some cases r²SCAN+rVV10) had the right sign in 12 of 13 cases where it lowers a measured adhesion, and in 6 of 11 where it raises one (3 of 11 before we found values on oxides' faces unsound, and stopped counting them). With the guest kept on the wire's face those were 9 of 13 and 9 of 11. Most of the measurements are loose, and a bare face can be far more reactive than a real one.", "doubts": ["Some of these results are doubtful; see the notes after them."], "with_the_guest_on_the_face_of_the_wire": {"form": "in place of Mo, in the outermost plane of the face of Mo", "r²SCAN": {"site_without_the_guest": {"neighbours": "10 Mo at a mean 2.86 Å"}, "guest_to_neighbours_A": {"Mo": [2.66, 2.66, 2.77, 2.78, 2.78, 2.79, 3.0, 3.0, 3.11, 3.12]}, "largest_move_of_the_host_A": 0.06, "guest_Bader_charge_e": -0.44, "guest_Hirshfeld_moment_muB": 0.0, "change_in_work_function_eV": -0.04, "segregation_energy_eV": -0.88}, "PBEsol": {"guest_Hirshfeld_moment_muB": 0.0}, "RPBE": {"guest_Hirshfeld_moment_muB": 0.0}, "change_in_work_of_separation_eV_per_guest": {"r²SCAN": -0.51, "PBEsol": -0.48, "RPBE": -0.52}, "at_this_coverage": {"r²SCAN": {"J_m2": -0.08, "percent_of_the_clean_work": -1.6}}, "agreement": "The methods agree on the sign. In r²SCAN, PBEsol and RPBE it lowers the work of separation of the interface. They span 0.04 eV, or 8% of the largest."}, "with_the_guest_on_the_face_of_the_other_material": {"form": "added, 1.9 Å beyond the outermost plane of the face of TiN", "r²SCAN": {"guest_to_neighbours_A": {"Ti": [2.54, 2.55, 2.57], "N": [3.43, 3.49, 3.49]}, "largest_move_of_the_host_A": 0.02, "guest_Bader_charge_e": -0.74, "guest_Hirshfeld_moment_muB": 0.06, "change_in_work_function_eV": -0.22, "segregation_energy_eV": -0.81}, "PBEsol": {"guest_Hirshfeld_moment_muB": 0.1}, "RPBE": {"guest_Hirshfeld_moment_muB": 0.1}, "change_in_work_of_separation_eV_per_guest": {"r²SCAN": -0.44, "PBEsol": -0.41, "RPBE": -0.67}, "at_this_coverage": {"r²SCAN": {"J_m2": -0.07, "percent_of_the_clean_work": -1.4}}, "agreement": "The methods agree on the sign. In r²SCAN, PBEsol and RPBE it lowers the work of this parting, which isn't the easiest. They span 0.26 eV, or 39% of the largest."}, "notes_on_the_results": {"doubts": ["In r²SCAN, PBEsol and RPBE, on the faces, the cell without the guest is magnetic, and the guest can change its moments."]}}, "structure": {"about": "The lowest form at the interface, relaxed in r²SCAN, in Å, from the guest outwards. The interface is normal to z.", "cell": [[7.276, 2.573, 0.0], [-1.819, 12.863, 0.0], [1.408, 1.398, 23.122]], "atoms": "Cu 0.00 0.00 0.00; Ti -0.06 -1.35 2.31; Mo -0.94 2.51 -0.01; Mo 0.88 1.22 -2.25; Mo 2.71 -0.06 -0.03; Mo -2.72 -0.05 -0.02; Mo -0.97 -1.38 -2.23; Mo 0.82 -2.68 -0.01; Ti 1.34 1.24 2.34; Mo 1.79 2.46 0.00; Ti -1.61 1.24 2.30; Mo -1.84 1.18 -2.18; Mo 1.72 -1.34 -2.21; Mo -1.86 -2.61 -0.03; N -0.10 0.38 3.48; Ti 2.92 -1.34 2.36; Ti -3.03 -1.34 2.34; Mo -0.06 3.77 -2.21; N 1.46 -2.18 3.52; N -1.48 -2.18 3.51; Mo 3.52 -2.67 -0.01; Mo -3.70 2.47 0.01; Ti -0.13 3.81 2.31; Mo -0.06 -0.09 -4.46; Mo -3.69 -1.37 -2.23; Mo -0.08 -3.95 -2.25; N 2.84 0.38 3.54; N -3.03 0.38 3.52; Ti -1.37 -3.91 2.35; N 1.33 2.95 3.52; Ti 1.60 -3.90 2.34; N -1.59 2.96 3.51; Ti 1.40 -0.47 4.72; Ti -1.53 -0.47 4.71; Mo 0.82 5.04 0.00; Mo 2.68 3.77 -2.20; Ti -0.13 2.10 4.71; Mo -0.97 2.48 -4.44; Mo -2.80 3.76 -2.21; Mo 2.67 -0.09 -4.46; Mo -2.79 -0.09 -4.44; Mo 2.64 -3.95 -2.24; Mo 0.85 -2.66 -4.46; Ti 2.77 3.82 2.32; Mo -2.80 -3.95 -2.26; Mo -1.04 -5.27 -0.02; Mo 1.76 2.48 -4.45; Mo -1.94 5.03 -0.01; Ti -3.03 3.82 2.32; Mo -1.89 -2.66 -4.46; Mo 1.69 -5.28 -0.02; Ti 0.03 -3.03 4.73; Ti 2.81 2.10 4.73; N 0.12 -4.74 3.51; Ti -3.06 2.11 4.72; N -0.04 -1.33 5.99; N 1.37 1.24 5.98; Mo -3.69 2.47 -4.43; Mo 3.56 -2.65 -4.44; N -1.56 1.25 5.98; Ti -2.92 -3.04 4.73; Ti 2.98 -3.03 4.73; N -2.84 -4.75 3.52; N -0.15 5.55 3.51; N 3.07 -4.74 3.51; Ti 1.29 4.68 4.72; Mo 0.84 5.05 -4.44; N 2.90 -1.32 5.99; N -2.98 -1.33 5.99; Mo 0.84 1.19 -6.69; Ti -1.63 4.69 4.72; Ti 0.24 -6.47 2.33; Mo -0.97 -1.38 -6.70; Mo 1.74 6.34 -2.21; Ti 1.34 6.40 2.32; Mo -0.97 -5.23 -4.45; Mo 0.83 -6.53 -2.21; Mo -1.89 5.05 -4.44; Mo -1.89 1.19 -6.69; Mo 1.76 -1.38 -6.70; Mo 1.75 -5.23 -4.45; N -0.14 3.82 5.98; N 2.76 5.54 3.52; Mo -1.91 -6.52 -2.23; Ti -0.06 0.38 7.24; N -3.08 5.55 3.51; N -1.43 -3.90 5.99; N 1.52 -3.90 5.98; Ti -2.71 -6.47 2.34; Ti -1.35 -5.60 4.73; Ti 1.59 -5.60 4.73; N 2.79 3.82 5.98; Mo -0.06 3.76 -6.67; Ti 1.45 -2.20 7.24; Ti -1.48 -2.20 7.24; N -3.07 3.82 5.98; Mo -0.06 -3.95 -6.69; Mo -3.70 -1.38 -6.69; Ti 2.86 0.38 7.25; Ti -2.99 0.39 7.25; Ti 1.36 2.96 7.25; Ti -1.58 2.97 7.25; Mo 2.60 7.59 -0.01; Mo 2.67 3.76 -6.68; Mo -2.79 3.76 -6.67; Mo 2.66 -3.95 -6.68; Mo -2.79 -3.95 -6.70; N 4.47 -3.90 5.98; N 1.38 -0.48 8.46; N -1.54 -0.48 8.45; Ti 0.06 -4.77 7.24; N -0.10 2.11 8.44; Ti 4.39 -2.20 7.24; N 1.27 6.39 5.97; N -1.68 6.39 5.98; Mo -0.07 -0.09 -8.93; N -0.03 -3.06 8.46; Ti 2.71 7.26 4.72; Ti -0.18 5.54 7.24; N 2.82 2.10 8.45; Ti 3.01 -4.76 7.24; N -3.02 2.11 8.44; Mo -0.98 2.47 -8.91; Mo 2.67 -0.09 -8.94; Mo 0.86 -2.66 -8.93; Mo -2.80 -0.10 -8.93; Mo 1.76 6.34 -6.67; Mo 0.85 -6.52 -6.67; Mo -2.80 -7.81 -4.45; Mo 1.75 2.47 -8.92; N 2.92 -3.06 8.46; Mo -1.87 -2.66 -8.93; N 4.31 -0.49 8.46; Mo -1.89 -6.52 -6.68; Ti 2.76 5.54 7.25; Ti -3.13 5.53 7.24; Ti -0.11 -1.33 9.65; N 1.33 4.69 8.45; N -1.61 4.68 8.45; Ti 1.36 1.25 9.65; Ti -1.54 1.25 9.65; Mo -3.71 2.47 -8.89; Ti 2.81 -1.33 9.65; N -1.40 -5.63 8.46; Mo 0.84 5.05 -8.89; N 1.57 -5.62 8.45; Ti -0.09 3.84 9.64; Mo -0.95 -5.24 -8.91; Mo -1.88 5.05 -8.88; Mo 1.78 -5.24 -8.89; Ti 1.43 -3.90 9.63; Ti -1.53 -3.90 9.64; Ti 4.26 1.24 9.65; Ti 2.84 3.83 9.64; Ti -3.03 3.84 9.63; Mo -3.68 -5.24 -8.92; Mo 0.79 1.17 -11.15; Ti 4.41 -3.89 9.62; Mo -0.96 -1.38 -11.16; Mo -1.96 1.16 -11.14; Mo 1.80 -1.36 -11.15; N 2.71 7.25 8.45; Ti 1.28 6.41 9.62; Ti -1.71 6.41 9.62; Mo -0.11 3.72 -11.10; Mo 0.01 -3.91 -11.13; Mo -3.73 -1.39 -11.16; Mo -2.80 3.74 -11.10; Mo 2.74 -3.92 -11.13; Mo -2.72 -3.92 -11.14; Mo -4.69 1.15 -11.12; Mo -2.78 -7.81 -8.88; Mo 1.79 6.33 -11.12; Mo 0.90 -6.52 -11.14; Mo -1.82 -6.50 -11.13"}, "run_times": ["relaxations with the learned potential PET-MAD, which propose the guest's sites, 3 runs (128 to 175 atoms): 79 to 214 s each on 16 vCPUs (AMD EPYC, Intel Xeon).", "r²SCAN relaxation, 14 runs (128 to 175 atoms): 151 to 2,589 s each on 8 vCPUs (AMD EPYC, Intel Xeon).", "r²SCAN single point, with a search for lower electronic states, in the DFT code, 3 runs (128 to 175 atoms): 35 to 68 s each on one H200.", "r²SCAN single point, with a search for lower electronic states, in the DFT code, 9 runs (128 to 175 atoms): 730 to 2,002 s each on 16 vCPUs (AMD EPYC, Intel Xeon).", "PBEsol stresses of the perfect crystal, for its lattice, in the DFT code (1 atoms): 5 s on 16 vCPUs (AMD EPYC).", "PBEsol single point, with a search for lower electronic states, in the DFT code, 3 runs (128 to 175 atoms): 269 to 776 s each on 16 vCPUs (AMD EPYC).", "RPBE stresses of the perfect crystal, for its lattice, in the DFT code (1 atoms): 4 s on 16 vCPUs (AMD EPYC).", "RPBE single point, with a search for lower electronic states, in the DFT code, 3 runs (128 to 175 atoms): 164 to 542 s each on 16 vCPUs (AMD EPYC).", "PBEsol single point, with a search for lower electronic states, in the DFT code, 2 runs (175 atoms): 31 to 40 s each on one H100.", "RPBE single point, with a search for lower electronic states, in the DFT code (175 atoms): 31 s on one H100.", "r²SCAN relaxation (175 atoms): 43 s on one H200.", "r²SCAN relaxation, in which at least one calculation stopped for want of memory, 4 runs: 564 to 1,048 s each on 16 vCPUs (AMD EPYC, Intel Xeon).", "r²SCAN relaxation, 4 runs (175 to 176 atoms): 1,091 to 1,484 s each on 32 vCPUs (Intel Xeon).", "r²SCAN single point, with a search for lower electronic states, in the DFT code (175 atoms): 2,131 s on 32 vCPUs (AMD EPYC 9755).", "r²SCAN single point, with a search for lower electronic states, in the DFT code (176 atoms): 84 s on one H100.", "PBEsol single point, with a search for lower electronic states, in the DFT code, 2 runs (175 to 176 atoms): 1,546 to 2,024 s each on 32 vCPUs (AMD EPYC 9755).", "RPBE single point, with a search for lower electronic states, in the DFT code, 2 runs (175 to 176 atoms): 731 to 1,695 s each on 32 vCPUs (AMD EPYC 9755, Intel Xeon).", "RPBE single point, with a search for lower electronic states, in the DFT code (175 atoms): 37 s on one H200."]}